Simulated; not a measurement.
{"formula": "Ra2AtBrF2", "space_group": "P4mm", "property": "refractive index and optical absorption", "method": {"name": "r²SCAN+rVV10 by independent particles, moved to HSE06's gap, without excitons, local fields, phonons or spin–orbit coupling", "program": "dft", "known_error": "In our tests on 54 crystals with direct gaps over 1.2 eV, it missed the refractive index measured below the gap by 3% on average, while Abbe numbers were about a quarter too high, and absorption near the edge was often only half the measured."}, "notes": ["If p, d or f levels of At form a band edge, spin–orbit coupling mixes them, which can shrink the spread between polarisations.", "The onsets rest on HSE06's gap, which is too narrow in such halides, and leave out excitons, which lower a real edge and so take back part of that error. In our tests on five, that gap lay from 1.5 eV under the measured edge of absorption to 0.3 above it.", "The remaining notes are on the crystal's structure and ground state.", "Nearly all the compounds of At and Ra from which the hull is built are copies of like elements' compounds, so a missing competing phase is likelier than usual.", "Spin–orbit coupling, left out unless a result names it, is strong in At. In our r²SCAN tests it raised four astatides' formation energies by 0.2 eV per At atom, lowered KAtF₄'s by as much, and narrowed the astatides' gaps by up to 0.9 eV.", "The gap of a halide in r²SCAN+rVV10 is typically 25 to 35% too narrow, by our tests.", "With spin–orbit coupling a gap in r²SCAN+rVV10 is usually too narrow, so it needn't be nearer the real one than the gap without."], "caution": "Some of these results are doubtful; see the notes after them.", "structure": {"cell": {"a": 4.713, "c": 8.145}, "sites": [["Ra", "1a", 0, 0, 0], ["Ra", "1b", 0.5, 0.5, 0.3444], ["At", "1a", 0, 0, 0.5453], ["Br", "1b", 0.5, 0.5, 0.8658], ["F", "2c", 0.5, 0, 0.1792]], "relaxed_in": "r²SCAN+rVV10", "starting_structure": "a guess, made by putting other elements into another crystal's structure, with its cell estimated from like compounds, by learned potentials and a fit to DFT's volumes"}, "values": {"refractive_index_at_long_wavelengths": 1.88, "electronic_permittivity": 3.53, "refractive_index_at_589_nm": 1.92, "refractive_index_at_589_nm_by_polarisation": {"across c": 1.93, "along c": 1.91}, "birefringence_at_long_wavelengths": 0.015, "birefringence_at_589_nm": 0.017, "abbe_number": 30, "onset_of_direct_absorption_at_1_per_μm_eV": 4.82, "onset_above_band_gap_eV": 0.04, "onset_of_direct_absorption_at_10_per_μm_eV": 5.6, "direct_absorption_at_589_nm_per_μm": 0, "efficiency_of_an_ideal_solar_cell_0.5_μm_thick_by_direct_absorption_percent": 0.0}, "ground_state": {"method": "r²SCAN+rVV10", "program": "dft", "energy_above_hull_meV_per_atom": 17, "magnetic_order": "none"}, "notes_on_the_results": {"notes": ["Every transition is moved up by 0.38 eV, which makes the least direct gap 4.78 eV, as in HSE06. That is also its band gap.", "The transition across r²SCAN+rVV10's least direct gap, at Γ, is allowed: its Kane energy 2|p|²/m is 6.30 eV, as a mean over polarisations (9.5 across c and 0.00 along c). That is summed over the 2 transitions within about 0.03 eV of the lowest.", "Some polarisation reaches 1 per μm at 4.80 eV, and at 5.10 eV all of them do, a spread of 0.30 eV. By axis, it is first reached at 4.80 eV across c and 5.10 eV along c.", "Up to 12 eV, the mean ε₂, smoothed by 0.1 eV, has peaks of 6.2 at 6.8 eV, 6.6 at 7.5 eV and 3.2 at 9.6 eV.", "Spin–orbit coupling, which is left out, narrows the least direct gap by 0.91 eV, and may move the onsets by as much."]}, "run_times": {"this_property": ["HSE06 single point (6 atoms, 32 k-points): 14 s on 16 vCPUs (Intel Xeon).", "r²SCAN+rVV10 single point with independent-particle optics, 2 runs (6 atoms, 100 k-points): 21 s (1 k-point for the optics, 26 empty bands) and 2.3 min (43 empty bands, k·p interpolation between the k-points) on 4 vCPUs (Intel Xeon).", "Together these used 14 vCPU-minutes."]}}